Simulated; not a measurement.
{"formula": "Sr3CaO4", "space_group": "Cmmm", "property": "core-level shift in X-ray photoemission", "of": {"line": "Ca 2p", "reference": "calcium, in space group 225"}, "method": {"name": "r²SCAN without spin–orbit coupling, with a core electron taken out of one atom in a supercell of 64 atoms, and the valence electrons relaxed (ΔSCF). Our own script subtracts the reference crystal's result", "program": "VASP 6.6.1, with our DFT code and pydefect 0.10.1 for a charged supercell's images", "known_error": "In our tests on 16 lines of oxides with a gap, 11 shifts were 0.4 to 1.5 eV above the measured ones, by 1.1 on average, and the others, which were Ti's and those of the narrow-gap Bi₂O₂Se, were up to 0.8 below them."}, "notes": ["The hole leaves the supercell charged. The screening part includes a correction of +0.58 eV for its periodic images, with the electrons' permittivity of 3.5 that our DFT code gives in r²SCAN.", "Counted from the valence band's top, as the known error's measurements of such crystals are too, a shift tells as much of that top as of the atom's charge. Counted from the Fermi level, as most spectra are, the line would lie higher by up to that top's real distance from the conduction band. The top is r²SCAN's, whose error differs between kinds of state, so a small shift between two crystals with unlike tops may be the functional's.", "A positive shift is a higher binding energy than the reference's. The initial-state part is from the level's depth in the ground state, and the screening part is positive where the hole is screened less well than in the reference. Satellites, vibrations and surfaces are left out.", "The level's depth is from the crystal's own cell, and the screening part from two runs of the supercell with the same settings, with the hole and without. There the hole's atom is a species of its own, and the others may have softer PAW files.", "The reference was calculated at its measured structure.", "The remaining notes are on the crystal's structure and ground state.", "The gap in r²SCAN is typically 20 to 30% too narrow, by our tests."], "values": {"binding_energy_from_the_valence_band_top_eV": 344.21, "binding_energy_shift_eV": -1.99, "initial_state_part_eV": -4.43, "screening_part_eV": 2.43, "counted_from": "the valence band's top", "reference_counted_from": "the Fermi level"}, "structure": {"cell": {"a": 7.181, "b": 10.146, "c": 3.587}, "sites": [["Sr", "2a", 0, 0, 0], ["Sr", "4f", 0.25, 0.25, 0.5], ["Ca", "2b", 0.5, 0, 0], ["O", "4h", 0.2589, 0, 0.5], ["O", "4i", 0, 0.2551, 0]], "relaxed_in": "r²SCAN", "starting_structure": "a calculated one from the Alexandria database"}, "ground_state": {"method": "r²SCAN", "program": "our DFT code", "energy_above_hull_meV_per_atom": 27, "magnetic_order": "none"}, "run_times": {"this_property": ["Our DFT code, r²SCAN DFPT permittivity and Born charges with their ground state (8 atoms, 80 k-points, further k-points of its own for the field's response): 17 s on 4 vCPUs (AMD EPYC).", "pydefect, image-charge correction: 3 s on 4 vCPUs (AMD EPYC).", "Its runs, timed or not, include those on its reference."]}}